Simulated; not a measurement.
{"formula": "Ba3P2", "space_group": "Ia-3", "property": "effective masses", "method": {"name": "r²SCAN+rVV10 without spin–orbit coupling or phonons, as the bare bands' conductivity masses, averaged over each edge's carriers at 300 K", "program": "The DFT code and BoltzTraP2 26.3.1", "known_error": "We have no test on bands as narrow as its holes', whose masses depend strongly on the functional, and whose real carriers often hop as small polarons, while in our tests the electrons' masses of 12 semiconductors were 8% off HSE06's."}, "notes": ["The distance to the next band is the least at one k-point, among the states within 0.1 eV of the edge.", "Spin–orbit coupling splits a degenerate valence top, and in our tests on nine cubic crystals made the holes' density-of-states mass 1.8 times lighter.", "The remaining notes are on the crystal's structure and ground state.", "The gap in r²SCAN+rVV10 is typically 20 to 30% too narrow, by our tests."], "caution": "Some of these results are doubtful; see the notes after them.", "structure": {"cell": {"a": 14.978}, "sites": [["Ba", "48e", 0.0951, 0.1402, 0.6324], ["P", "8a", 0, 0, 0], ["P", "24d", 0.2913, 0, 0.25]], "relaxed_in": "r²SCAN+rVV10", "starting_structure": "a guess, made by putting other elements into another crystal's structure, and relaxing or resizing it with learned potentials"}, "values": {"electron_mass_mₑ": 0.34, "electron_density_of_states_mass_mₑ": 0.33, "effective_density_of_conduction_states_at_300_K_per_cm3": 4.8e+18, "conduction_bottom_at": "Γ", "distance_to_the_next_conduction_band_eV": 0.31, "hole_mass_mₑ": 5.1, "hole_density_of_states_mass_mₑ": 7.8, "effective_density_of_valence_states_at_300_K_per_cm3": 5.5e+20, "valence_top_at": "Γ", "distance_to_the_next_valence_band_eV": 0.0}, "ground_state": {"method": "r²SCAN+rVV10", "program": "dft", "energy_above_hull_meV_per_atom": 65, "magnetic_order": "none"}, "notes_on_the_results": {"notes": ["Three bands meet at the valence top, to within 5 meV.", "A check of the slopes at some points suggests that the interpolation makes the holes about 9% too heavy.", "The remaining notes are on the crystal's structure and ground state.", "The crystal lies 65 meV per atom above another structure of this formula, one from the Materials Project in space group I-42d."]}, "run_times": {"this_property": ["r²SCAN+rVV10 single point with band energies, 6 runs (40 atoms, 2×2×2 k-mesh): from 9 s (bands at 7 k-points) to 4.4 min (bands at 320 k-points) on 16 vCPUs, summing to 9.1 min.", "BoltzTraP2, band interpolation and Boltzmann transport (40 atoms, 27 bands, 111 irreducible k-points): 6 s on 4 vCPUs (AMD EPYC).", "Together these used 2.4 vCPU-hours."]}}